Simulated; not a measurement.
{"material": "amorphous B₀.₆Si₀.₄O₁.₇ on GaN", "family": "amorphous insulators on GaN and silicon carbide", "design": {"channel": "GaN", "host": "B", "guest": "Si", "share": 0.4, "nitrogen": 0}, "what": "one periodic stack of amorphous B₀.₆Si₀.₄O₁.₇ and GaN(0001), with two interfaces", "formula": "Ga120B30H18N120O94Si20", "method": "Quenched from the melt with the learned potential PET-MAD, and partly relaxed in r²SCAN with the channel's inner planes held. The barriers use this stack's line-up, HSE06 edges for the channel, and dielectric-dependent PBE0 edges for the vibrating glass. The channel is two mirrored halves, whose backs are capped with hydrogen and face each other across a gap.", "check_against_measurements": {"summary": "Barriers for holes were compared with 18 photoemission values from three groups, mostly of simple oxides on GaN. A change of insulator within one group's values was 0.63 eV off, against 1.03 eV for predicting no change, but among the metal oxides alone it was hardly better than predicting no change. Barriers for electrons failed the same check (1.6 eV off, no better than no change), and oxynitrides, the interface's own dipole and the other properties are unchecked.", "properties": {"barrier for holes": {"bar": "missed, with an error in a change of 0.63 eV, where 0.5 was allowed and predicting no change gives 1.03", "least_change_taken_as_resolved": "0.65 eV"}}, "failed": {"barrier for electrons": "an error in a change of 1.63 eV, against a bar of 0.50 and 1.60 for predicting no change"}}, "known_limit": "Against 12 measured cases on GaN and SiC, ten of this method's conduction edges were within about 0.8 eV, as often high as low. MgO's was about 3 eV too low, and that of an oxide of Al and Ti 1.5 eV too high. So a change in the barrier for electrons between insulators was no better than predicting none.", "caveats": ["By our own rule, a cell is partly crystallised if its cations' strongest Bragg peak is over half a perfect crystal's. Glassy ones have 0.15 to 0.4 of it, and some lie between.", "The hybrid's gaps of these glasses can miss those of real films by about 2 eV either way. Silica's is 9.9 eV against a measured 8.9 (Afanas'ev and Stesmans, 2000), and MgO's barriers on GaN are 2.3 eV for holes and 0.1 for electrons, against a measured 1.2 and 2.8 (Supardan and colleagues, 2019)."], "quench_ps": 13.8, "partly_crystallised": false, "strongest_bragg_peak_of_the_cations": 0.185, "barriers_ev": {"electrons": 5.196, "holes": 2.138}, "r2scan_gap_at_one_k_point_ev": 1.763, "largest_force_left_ev_angstrom": 0.023, "structure_from_learned_potential": {"lattice_angstrom": [[9.567, 5.524, 0.0], [-9.567, 5.524, 0.0], [0.0, 0.0, 48.333]], "sites_fractional": [["Ga", 0.0071, 0.4954, 0.5806], ["Ga", 0.1778, 0.8361, 0.5814], ["Ga", 0.0017, 0.002, 0.5796], ["Ga", 0.1689, 0.3281, 0.58], ["Ga", 0.3344, 0.666, 0.5828], ["Ga", 0.3336, 0.168, 0.5783], ["Ga", 0.5008, 0.496, 0.575], ["Ga", 0.6609, 0.8306, 0.5819], ["Ga", 0.4976, 0.0011, 0.5815], ["Ga", 0.6649, 0.3338, 0.5818], ["Ga", 0.8377, 0.6636, 0.5744], ["Ga", 0.8342, 0.1702, 0.5802], ["N", 0.1672, 0.6641, 0.5677], ["N", 0.3344, 0.0033, 0.566], ["N", 0.1664, 0.1652, 0.5655], ["N", 0.3368, 0.5006, 0.5672], ["N", 0.4966, 0.8322, 0.5678], ["N", 0.5049, 0.3344, 0.565], ["N", 0.6705, 0.6659, 0.5675], ["N", 0.829, 0.9973, 0.5687], ["N", 0.6647, 0.168, 0.5678], ["N", 0.8398, 0.4972, 0.5678], ["N", 0.0047, 0.8325, 0.5683], ["N", 0.0036, 0.3313, 0.5662], ["Ga", 0.1669, 0.6663, 0.5273], ["Ga", 0.334, 0.0005, 0.5265], ["Ga", 0.1671, 0.1672, 0.526], ["Ga", 0.3322, 0.5004, 0.5265], ["Ga", 0.4986, 0.8332, 0.5275], ["Ga", 0.5008, 0.3324, 0.5254], ["Ga", 0.6668, 0.6678, 0.5258], ["Ga", 0.8323, 0.9999, 0.5274], ["Ga", 0.6655, 0.1663, 0.5274], ["Ga", 0.8342, 0.4974, 0.5264], ["Ga", 0.0032, 0.8352, 0.5265], ["Ga", 0.0004, 0.3329, 0.5265], ["N", 0.0, 0.5, 0.5135], ["N", 0.1667, 0.8333, 0.5135], ["N", 0.0, 0.0, 0.5135], ["N", 0.1667, 0.3333, 0.5135], ["N", 0.3333, 0.6667, 0.5135], ["N", 0.3333, 0.1667, 0.5135], ["N", 0.5, 0.5, 0.5135], ["N", 0.6667, 0.8333, 0.5135], ["N", 0.5, 0.0, 0.5135], ["N", 0.6667, 0.3333, 0.5135], ["N", 0.8333, 0.6667, 0.5135], ["N", 0.8333, 0.1667, 0.5135], ["Ga", 0.0, 0.5, 0.473], ["Ga", 0.1667, 0.8333, 0.473], ["Ga", 0.0, 0.0, 0.473], ["Ga", 0.1667, 0.3333, 0.473], ["Ga", 0.3333, 0.6667, 0.473], ["Ga", 0.3333, 0.1667, 0.473], ["Ga", 0.5, 0.5, 0.473], ["Ga", 0.6667, 0.8333, 0.473], ["Ga", 0.5, 0.0, 0.473], ["Ga", 0.6667, 0.3333, 0.473], ["Ga", 0.8333, 0.6667, 0.473], ["Ga", 0.8333, 0.1667, 0.473], ["N", 0.1667, 0.6667, 0.4598], ["N", 0.3333, 1.0, 0.4598], ["N", 0.1667, 0.1667, 0.4598], ["N", 0.3333, 0.5, 0.4598], ["N", 0.5, 0.8333, 0.4598], ["N", 0.5, 0.3333, 0.4598], ["N", 0.6667, 0.6667, 0.4598], ["N", 0.8333, 1.0, 0.4598], ["N", 0.6667, 0.1667, 0.4598], ["N", 0.8333, 0.5, 0.4598], ["N", 0.0, 0.8333, 0.4598], ["N", 1.0, 0.3333, 0.4598], ["Ga", 0.1667, 0.6667, 0.4193], ["Ga", 0.3333, 1.0, 0.4193], ["Ga", 0.1667, 0.1667, 0.4193], ["Ga", 0.3333, 0.5, 0.4193], ["Ga", 0.5, 0.8333, 0.4193], ["Ga", 0.5, 0.3333, 0.4193], ["Ga", 0.6667, 0.6667, 0.4193], ["Ga", 0.8333, 1.0, 0.4193], ["Ga", 0.6667, 0.1667, 0.4193], ["Ga", 0.8333, 0.5, 0.4193], ["Ga", 0.0, 0.8333, 0.4193], ["Ga", 1.0, 0.3333, 0.4193], ["N", 0.0, 0.5, 0.4061], ["N", 0.1667, 0.8333, 0.4061], ["N", 0.0, 0.0, 0.4061], ["N", 0.1667, 0.3333, 0.4061], ["N", 0.3333, 0.6667, 0.4061], ["N", 0.3333, 0.1667, 0.4061], ["N", 0.5, 0.5, 0.4061], ["N", 0.6667, 0.8333, 0.4061], ["N", 0.5, 0.0, 0.4061], ["N", 0.6667, 0.3333, 0.4061], ["N", 0.8333, 0.6667, 0.4061], ["N", 0.8333, 0.1667, 0.4061], ["Ga", 0.0, 0.5, 0.3656], ["Ga", 0.1667, 0.8333, 0.3656], ["Ga", 0.0, 0.0, 0.3656], ["Ga", 0.1667, 0.3333, 0.3656], ["Ga", 0.3333, 0.6667, 0.3656], ["Ga", 0.3333, 0.1667, 0.3656], ["Ga", 0.5, 0.5, 0.3656], ["Ga", 0.6667, 0.8333, 0.3656], ["Ga", 0.5, 0.0, 0.3656], ["Ga", 0.6667, 0.3333, 0.3656], ["Ga", 0.8333, 0.6667, 0.3656], ["Ga", 0.8333, 0.1667, 0.3656], ["N", 0.1667, 0.6667, 0.3523], ["N", 0.3333, 1.0, 0.3523], ["N", 0.1667, 0.1667, 0.3523], ["N", 0.3333, 0.5, 0.3523], ["N", 0.5, 0.8333, 0.3523], ["N", 0.5, 0.3333, 0.3523], ["N", 0.6667, 0.6667, 0.3523], ["N", 0.8333, 1.0, 0.3523], ["N", 0.6667, 0.1667, 0.3523], ["N", 0.8333, 0.5, 0.3523], ["N", 0.0, 0.8333, 0.3523], ["N", 1.0, 0.3333, 0.3523], ["H", 0.3333, 1.0, 0.3312], ["H", 0.1667, 0.1667, 0.3312], ["H", 0.3333, 0.5, 0.3312], ["H", 0.5, 0.8333, 0.3312], ["H", 0.6667, 0.6667, 0.3312], ["H", 0.6667, 0.1667, 0.3312], ["H", 0.8333, 0.5, 0.3312], ["H", 0.0, 0.8333, 0.3312], ["H", 1.0, 0.3333, 0.3312], ["Ga", 0.998, 0.504, 0.9997], ["Ga", 0.1596, 0.8382, 0.0011], ["Ga", 0.9976, 0.013, 0.0002], ["Ga", 0.1727, 0.335, 0.0003], ["Ga", 0.3277, 0.664, 0.0029], ["Ga", 0.3268, 0.1638, 0.9992], ["Ga", 0.5026, 0.5026, 0.9991], ["Ga", 0.6641, 0.8319, 0.0028], ["Ga", 0.4973, 0.9979, 0.9981], ["Ga", 0.6601, 0.33, 0.9992], ["Ga", 0.832, 0.6704, 0.0032], ["Ga", 0.8432, 0.1608, 0.0003], ["N", 0.1649, 0.6722, 0.013], ["N", 0.333, 0.9992, 0.0131], ["N", 0.1652, 0.1687, 0.0146], ["N", 0.3367, 0.5044, 0.0137], ["N", 0.4946, 0.8312, 0.0131], ["N", 0.4931, 0.3317, 0.0128], ["N", 0.6653, 0.6652, 0.0154], ["N", 0.8284, 0.9963, 0.016], ["N", 0.6716, 0.1639, 0.0109], ["N", 0.829, 0.4987, 0.0126], ["N", 0.9974, 0.8419, 0.0137], ["N", 0.0028, 0.337, 0.0115], ["Ga", 0.1666, 0.6678, 0.0541], ["Ga", 0.334, 0.0006, 0.0534], ["Ga", 0.1669, 0.1666, 0.0541], ["Ga", 0.3346, 0.5003, 0.0541], ["Ga", 0.4997, 0.8339, 0.0539], ["Ga", 0.4984, 0.3331, 0.0532], ["Ga", 0.6659, 0.666, 0.0547], ["Ga", 0.8333, 0.9997, 0.0551], ["Ga", 0.6673, 0.1657, 0.0527], ["Ga", 0.8321, 0.4989, 0.0536], ["Ga", 0.9999, 0.8355, 0.0542], ["Ga", 0.0006, 0.3336, 0.0532], ["N", 0.0, 0.5, 0.067], ["N", 0.1667, 0.8333, 0.067], ["N", 0.0, 0.0, 0.067], ["N", 0.1667, 0.3333, 0.067], ["N", 0.3333, 0.6667, 0.067], ["N", 0.3333, 0.1667, 0.067], ["N", 0.5, 0.5, 0.067], ["N", 0.6667, 0.8333, 0.067], ["N", 0.5, 0.0, 0.067], ["N", 0.6667, 0.3333, 0.067], ["N", 0.8333, 0.6667, 0.067], ["N", 0.8333, 0.1667, 0.067], ["Ga", 0.0, 0.5, 0.1075], ["Ga", 0.1667, 0.8333, 0.1075], ["Ga", 0.0, 0.0, 0.1075], ["Ga", 0.1667, 0.3333, 0.1075], ["Ga", 0.3333, 0.6667, 0.1075], ["Ga", 0.3333, 0.1667, 0.1075], ["Ga", 0.5, 0.5, 0.1075], ["Ga", 0.6667, 0.8333, 0.1075], ["Ga", 0.5, 0.0, 0.1075], ["Ga", 0.6667, 0.3333, 0.1075], ["Ga", 0.8333, 0.6667, 0.1075], ["Ga", 0.8333, 0.1667, 0.1075], ["N", 0.1667, 0.6667, 0.1207], ["N", 0.3333, 1.0, 0.1207], ["N", 0.1667, 0.1667, 0.1207], ["N", 0.3333, 0.5, 0.1207], ["N", 0.5, 0.8333, 0.1207], ["N", 0.5, 0.3333, 0.1207], ["N", 0.6667, 0.6667, 0.1207], ["N", 0.8333, 1.0, 0.1207], ["N", 0.6667, 0.1667, 0.1207], ["N", 0.8333, 0.5, 0.1207], ["N", 0.0, 0.8333, 0.1207], ["N", 1.0, 0.3333, 0.1207], ["Ga", 0.1667, 0.6667, 0.1612], ["Ga", 0.3333, 1.0, 0.1612], ["Ga", 0.1667, 0.1667, 0.1612], ["Ga", 0.3333, 0.5, 0.1612], ["Ga", 0.5, 0.8333, 0.1612], ["Ga", 0.5, 0.3333, 0.1612], ["Ga", 0.6667, 0.6667, 0.1612], ["Ga", 0.8333, 1.0, 0.1612], ["Ga", 0.6667, 0.1667, 0.1612], ["Ga", 0.8333, 0.5, 0.1612], ["Ga", 0.0, 0.8333, 0.1612], ["Ga", 1.0, 0.3333, 0.1612], ["N", 0.0, 0.5, 0.1744], ["N", 0.1667, 0.8333, 0.1744], ["N", 0.0, 0.0, 0.1744], ["N", 0.1667, 0.3333, 0.1744], ["N", 0.3333, 0.6667, 0.1744], ["N", 0.3333, 0.1667, 0.1744], ["N", 0.5, 0.5, 0.1744], ["N", 0.6667, 0.8333, 0.1744], ["N", 0.5, 0.0, 0.1744], ["N", 0.6667, 0.3333, 0.1744], ["N", 0.8333, 0.6667, 0.1744], ["N", 0.8333, 0.1667, 0.1744], ["Ga", 0.0, 0.5, 0.2149], ["Ga", 0.1667, 0.8333, 0.2149], ["Ga", 0.0, 0.0, 0.2149], ["Ga", 0.1667, 0.3333, 0.2149], ["Ga", 0.3333, 0.6667, 0.2149], ["Ga", 0.3333, 0.1667, 0.2149], ["Ga", 0.5, 0.5, 0.2149], ["Ga", 0.6667, 0.8333, 0.2149], ["Ga", 0.5, 0.0, 0.2149], ["Ga", 0.6667, 0.3333, 0.2149], ["Ga", 0.8333, 0.6667, 0.2149], ["Ga", 0.8333, 0.1667, 0.2149], ["N", 0.1667, 0.6667, 0.2282], ["N", 0.3333, 1.0, 0.2282], ["N", 0.1667, 0.1667, 0.2282], ["N", 0.3333, 0.5, 0.2282], ["N", 0.5, 0.8333, 0.2282], ["N", 0.5, 0.3333, 0.2282], ["N", 0.6667, 0.6667, 0.2282], ["N", 0.8333, 1.0, 0.2282], ["N", 0.6667, 0.1667, 0.2282], ["N", 0.8333, 0.5, 0.2282], ["N", 0.0, 0.8333, 0.2282], ["N", 1.0, 0.3333, 0.2282], ["H", 0.3333, 1.0, 0.2493], ["H", 0.1667, 0.1667, 0.2493], ["H", 0.3333, 0.5, 0.2493], ["H", 0.5, 0.8333, 0.2493], ["H", 0.6667, 0.6667, 0.2493], ["H", 0.6667, 0.1667, 0.2493], ["H", 0.8333, 0.5, 0.2493], ["H", 0.0, 0.8333, 0.2493], ["H", 1.0, 0.3333, 0.2493], ["O", 0.2889, 0.423, 0.9206], ["O", 0.2138, 0.9528, 0.7591], ["Si", 0.6415, 0.5406, 0.8709], ["O", 0.035, 0.8421, 0.6487], ["O", 0.3286, 0.5256, 0.7043], ["O", 0.1963, 0.2896, 0.6941], ["B", 0.9, 0.7103, 0.7233], ["B", 0.3521, 0.9185, 0.6312], ["B", 0.7086, 0.614, 0.8205], ["O", 0.2393, 0.3378, 0.9658], ["O", 0.8629, 0.9992, 0.8077], ["O", 0.3525, 0.9152, 0.6598], ["O", 0.8553, 0.333, 0.6577], ["B", 0.433, 0.8716, 0.801], ["O", 0.4185, 0.6777, 0.9039], ["O", 0.5546, 0.1551, 0.9235], ["O", 0.2906, 0.6176, 0.6191], ["B", 0.5577, 0.9421, 0.8489], ["O", 0.5286, 0.9348, 0.8214], ["B", 0.3462, 0.0119, 0.7711], ["O", 0.4569, 0.3857, 0.7696], ["O", 0.9118, 0.1996, 0.8418], ["B", 0.3464, 0.4087, 0.7654], ["O", 0.9948, 0.0313, 0.6701], ["O", 0.2793, 0.9613, 0.9284], ["B", 0.2339, 0.4234, 0.6874], ["O", 0.0291, 0.8231, 0.7361], ["O", 0.224, 0.5397, 0.956], ["Si", 0.8899, 0.3104, 0.9167], ["O", 0.2813, 0.4771, 0.8671], ["Si", 0.2448, 0.2359, 0.7213], ["O", 0.3368, 0.3698, 0.8309], ["O", 0.7718, 0.6976, 0.7316], ["O", 0.9511, 0.1068, 0.9701], ["O", 0.1243, 0.0491, 0.884], ["O", 0.089, 0.6862, 0.8249], ["B", 0.8916, 0.3279, 0.6315], ["O", 0.7464, 0.8757, 0.7628], ["B", 0.3601, 0.2094, 0.6399], ["O", 0.0932, 0.8372, 0.9611], ["Si", 0.6071, 0.7073, 0.6459], ["O", 0.0428, 0.4484, 0.922], ["B", 0.1069, 0.8002, 0.8384], ["O", 0.1054, 0.721, 0.6799], ["B", 0.7968, 0.3771, 0.677], ["O", 0.4742, 0.2889, 0.6561], ["Si", 0.8139, 0.4243, 0.7318], ["O", 0.5981, 0.7675, 0.6164], ["O", 0.4489, 0.1405, 0.7632], ["Si", 0.1516, 0.9922, 0.8551], ["B", 0.4596, 0.8031, 0.8917], ["O", 0.83, 0.2127, 0.6164], ["O", 0.7593, 0.8075, 0.6588], ["O", 0.9244, 0.2515, 0.7877], ["O", 0.5532, 0.5532, 0.9629], ["O", 0.18, 0.4579, 0.6648], ["B", 0.0057, 0.9944, 0.9002], ["O", 0.4069, 0.27, 0.7206], ["O", 0.8458, 0.2952, 0.8849], ["B", 0.3189, 0.4778, 0.84], ["B", 0.0473, 0.6308, 0.7986], ["O", 0.4621, 0.9065, 0.907], ["B", 0.0931, 0.5175, 0.9466], ["O", 0.4609, 0.9525, 0.9618], ["O", 0.5888, 0.281, 0.9647], ["O", 0.4053, 0.7498, 0.7882], ["B", 0.2096, 0.97, 0.9504], ["O", 0.2222, 0.889, 0.8549], ["O", 0.7086, 0.7227, 0.9202], ["Si", 0.715, 0.8065, 0.7328], ["B", 0.8289, 0.7532, 0.9032], ["O", 0.9512, 0.7654, 0.9206], ["B", 0.9602, 0.7639, 0.9474], ["B", 0.1662, 0.957, 0.7285], ["Si", 0.0789, 0.0077, 0.6449], ["O", 0.627, 0.611, 0.842], ["O", 0.1172, 0.2192, 0.812], ["O", 0.6822, 0.4025, 0.6166], ["B", 0.7157, 0.4083, 0.8379], ["O", 0.5899, 0.5527, 0.6414], ["O", 0.2525, 0.9433, 0.7089], ["Si", 0.4361, 0.6901, 0.6994], ["O", 0.8374, 0.7055, 0.9642], ["B", 0.9577, 0.1098, 0.941], ["Si", 0.6188, 0.4221, 0.6453], ["Si", 0.1748, 0.4714, 0.6317], ["Si", 0.8407, 0.8698, 0.7885], ["O", 0.3522, 0.7734, 0.7027], ["B", 0.024, 0.7747, 0.6727], ["O", 0.0152, 0.4557, 0.6212], ["O", 0.3654, 0.9378, 0.7909], ["O", 0.0494, 0.7075, 0.7766], ["O", 0.7486, 0.7151, 0.8012], ["Si", 0.6805, 0.6992, 0.9519], ["O", 0.0209, 0.8595, 0.8381], ["O", 0.7822, 0.3288, 0.9367], ["O", 0.8042, 0.3411, 0.7034], ["O", 0.2422, 0.1049, 0.6517], ["O", 0.4783, 0.9993, 0.6186], ["O", 0.0163, 0.5508, 0.9631], ["Si", 0.3754, 0.5205, 0.8948], ["O", 0.7478, 0.5123, 0.8183], ["O", 0.6593, 0.3724, 0.7438], ["B", 0.9461, 0.38, 0.7796], ["O", 0.2286, 0.8456, 0.6171], ["O", 0.8844, 0.8902, 0.8907], ["Si", 0.9521, 0.1668, 0.8117], ["O", 0.4977, 0.7056, 0.6683], ["O", 0.2423, 0.1274, 0.8359], ["O", 0.3482, 0.5217, 0.7768], ["O", 0.0223, 0.0229, 0.616], ["O", 0.4942, 0.8226, 0.8644], ["O", 0.0197, 0.0483, 0.9272], ["O", 0.8995, 0.5857, 0.7232], ["O", 0.1709, 0.3386, 0.6174], ["O", 0.7907, 0.6425, 0.8841], ["Si", 0.8684, 0.8919, 0.6827], ["O", 0.6531, 0.0658, 0.8607], ["Si", 0.4949, 0.2915, 0.749], ["B", 0.6412, 0.2568, 0.9415], ["O", 0.5535, 0.7378, 0.7234], ["O", 0.2408, 0.0786, 0.9666], ["B", 0.059, 0.8315, 0.7667], ["O", 0.7333, 0.4532, 0.6696], ["O", 0.0171, 0.494, 0.7965], ["O", 0.9916, 0.8928, 0.7804], ["O", 0.6829, 0.8324, 0.9658], ["O", 0.1431, 0.07, 0.7243], ["O", 0.3378, 0.5854, 0.8238], ["B", 0.2562, 0.4335, 0.9468], ["B", 0.3669, 0.617, 0.7964], ["O", 0.2372, 0.3214, 0.7485], ["O", 0.927, 0.7779, 0.6916], ["O", 0.8054, 0.9252, 0.7093], ["O", 0.6442, 0.3998, 0.8615], ["B", 0.2303, 0.2372, 0.8266], ["O", 0.8974, 0.388, 0.7543], ["O", 0.7593, 0.3141, 0.834], ["Si", 0.2688, 0.84, 0.6876], ["Si", 0.7886, 0.2179, 0.8554], ["Si", 0.4415, 0.9943, 0.9307], ["O", 0.507, 0.498, 0.8899], ["O", 0.8996, 0.176, 0.9273], ["O", 0.3696, 0.2393, 0.6126]]}, "structure_after_r2scan": {"lattice_angstrom": [[9.567, 5.524, 0.0], [-9.567, 5.524, 0.0], [0.0, 0.0, 48.333]], "sites_fractional": [["Ga", 0.0059, 0.4955, 0.5811], ["Ga", 0.1778, 0.8365, 0.5816], ["Ga", 0.0014, 0.0024, 0.5798], ["Ga", 0.1685, 0.3285, 0.5808], ["Ga", 0.3336, 0.6654, 0.5829], ["Ga", 0.3345, 0.1699, 0.5787], ["Ga", 0.5002, 0.4946, 0.5767], ["Ga", 0.6599, 0.8301, 0.5822], ["Ga", 0.4974, 0.0017, 0.5817], ["Ga", 0.6655, 0.3337, 0.582], ["Ga", 0.837, 0.6638, 0.5751], ["Ga", 0.8338, 0.1704, 0.581], ["N", 0.1664, 0.6642, 0.5677], ["N", 0.3343, 0.0046, 0.5661], ["N", 0.1663, 0.1661, 0.5657], ["N", 0.3369, 0.5, 0.5675], ["N", 0.496, 0.8325, 0.5679], ["N", 0.506, 0.3351, 0.5651], ["N", 0.6694, 0.6653, 0.5677], ["N", 0.8283, 0.9975, 0.5688], ["N", 0.665, 0.168, 0.5678], ["N", 0.8395, 0.4976, 0.5678], ["N", 0.0043, 0.8329, 0.5685], ["N", 0.0032, 0.3317, 0.5665], ["Ga", 0.1666, 0.6662, 0.5275], ["Ga", 0.334, 0.0008, 0.5267], ["Ga", 0.1671, 0.1675, 0.5263], ["Ga", 0.3326, 0.5003, 0.527], ["Ga", 0.4984, 0.8333, 0.5277], ["Ga", 0.501, 0.3328, 0.5257], ["Ga", 0.6663, 0.6673, 0.5262], ["Ga", 0.832, 0.0001, 0.5277], ["Ga", 0.6656, 0.1663, 0.5276], ["Ga", 0.8343, 0.4976, 0.5267], ["Ga", 0.003, 0.8351, 0.5269], ["Ga", 0.0004, 0.3329, 0.5268], ["N", 0.0, 0.5, 0.5135], ["N", 0.1667, 0.8333, 0.5135], ["N", 0.0, 0.0, 0.5135], ["N", 0.1667, 0.3333, 0.5135], ["N", 0.3333, 0.6667, 0.5135], ["N", 0.3333, 0.1667, 0.5135], ["N", 0.5, 0.5, 0.5135], ["N", 0.6667, 0.8333, 0.5135], ["N", 0.5, 0.0, 0.5135], ["N", 0.6667, 0.3333, 0.5135], ["N", 0.8333, 0.6667, 0.5135], ["N", 0.8333, 0.1667, 0.5135], ["Ga", 0.0, 0.5, 0.473], ["Ga", 0.1667, 0.8333, 0.473], ["Ga", 0.0, 0.0, 0.473], ["Ga", 0.1667, 0.3333, 0.473], ["Ga", 0.3333, 0.6667, 0.473], ["Ga", 0.3333, 0.1667, 0.473], ["Ga", 0.5, 0.5, 0.473], ["Ga", 0.6667, 0.8333, 0.473], ["Ga", 0.5, 0.0, 0.473], ["Ga", 0.6667, 0.3333, 0.473], ["Ga", 0.8333, 0.6667, 0.473], ["Ga", 0.8333, 0.1667, 0.473], ["N", 0.1667, 0.6667, 0.4598], ["N", 0.3333, 1.0, 0.4598], ["N", 0.1667, 0.1667, 0.4598], ["N", 0.3333, 0.5, 0.4598], ["N", 0.5, 0.8333, 0.4598], ["N", 0.5, 0.3333, 0.4598], ["N", 0.6667, 0.6667, 0.4598], ["N", 0.8333, 1.0, 0.4598], ["N", 0.6667, 0.1667, 0.4598], ["N", 0.8333, 0.5, 0.4598], ["N", 0.0, 0.8333, 0.4598], ["N", 1.0, 0.3333, 0.4598], ["Ga", 0.1667, 0.6667, 0.4193], ["Ga", 0.3333, 1.0, 0.4193], ["Ga", 0.1667, 0.1667, 0.4193], ["Ga", 0.3333, 0.5, 0.4193], ["Ga", 0.5, 0.8333, 0.4193], ["Ga", 0.5, 0.3333, 0.4193], ["Ga", 0.6667, 0.6667, 0.4193], ["Ga", 0.8333, 1.0, 0.4193], ["Ga", 0.6667, 0.1667, 0.4193], ["Ga", 0.8333, 0.5, 0.4193], ["Ga", 0.0, 0.8333, 0.4193], ["Ga", 1.0, 0.3333, 0.4193], ["N", 0.0, 0.5, 0.4061], ["N", 0.1667, 0.8333, 0.4061], ["N", 0.0, 0.0, 0.4061], ["N", 0.1667, 0.3333, 0.4061], ["N", 0.3333, 0.6667, 0.4061], ["N", 0.3333, 0.1667, 0.4061], ["N", 0.5, 0.5, 0.4061], ["N", 0.6667, 0.8333, 0.4061], ["N", 0.5, 0.0, 0.4061], ["N", 0.6667, 0.3333, 0.4061], ["N", 0.8333, 0.6667, 0.4061], ["N", 0.8333, 0.1667, 0.4061], ["Ga", 0.0, 0.5, 0.3656], ["Ga", 0.1667, 0.8333, 0.3656], ["Ga", 0.0, 0.0, 0.3656], ["Ga", 0.1667, 0.3333, 0.3656], ["Ga", 0.3333, 0.6667, 0.3656], ["Ga", 0.3333, 0.1667, 0.3656], ["Ga", 0.5, 0.5, 0.3656], ["Ga", 0.6667, 0.8333, 0.3656], ["Ga", 0.5, 0.0, 0.3656], ["Ga", 0.6667, 0.3333, 0.3656], ["Ga", 0.8333, 0.6667, 0.3656], ["Ga", 0.8333, 0.1667, 0.3656], ["N", 0.1667, 0.6667, 0.3523], ["N", 0.3333, 1.0, 0.3523], ["N", 0.1667, 0.1667, 0.3523], ["N", 0.3333, 0.5, 0.3523], ["N", 0.5, 0.8333, 0.3523], ["N", 0.5, 0.3333, 0.3523], ["N", 0.6667, 0.6667, 0.3523], ["N", 0.8333, 1.0, 0.3523], ["N", 0.6667, 0.1667, 0.3523], ["N", 0.8333, 0.5, 0.3523], ["N", 0.0, 0.8333, 0.3523], ["N", 1.0, 0.3333, 0.3523], ["H", 0.3333, 1.0, 0.3312], ["H", 0.1667, 0.1667, 0.3312], ["H", 0.3333, 0.5, 0.3312], ["H", 0.5, 0.8333, 0.3312], ["H", 0.6667, 0.6667, 0.3312], ["H", 0.6667, 0.1667, 0.3312], ["H", 0.8333, 0.5, 0.3312], ["H", 0.0, 0.8333, 0.3312], ["H", 1.0, 0.3333, 0.3312], ["Ga", 0.9964, 0.5023, 0.0002], ["Ga", 0.1601, 0.836, 0.001], ["Ga", 0.0061, 0.0148, 0.9977], ["Ga", 0.1736, 0.3363, 0.9998], ["Ga", 0.3276, 0.6634, 0.0012], ["Ga", 0.3225, 0.1619, 0.0001], ["Ga", 0.5041, 0.5026, 0.9988], ["Ga", 0.6674, 0.832, 0.0016], ["Ga", 0.496, 0.9963, 0.998], ["Ga", 0.6605, 0.3284, 0.999], ["Ga", 0.8333, 0.6701, 0.0038], ["Ga", 0.8432, 0.1601, 0.9996], ["N", 0.1653, 0.6703, 0.013], ["N", 0.3328, 0.9989, 0.0132], ["N", 0.1652, 0.1722, 0.0152], ["N", 0.3381, 0.5053, 0.0133], ["N", 0.4963, 0.8303, 0.0124], ["N", 0.4933, 0.3301, 0.0124], ["N", 0.6661, 0.6654, 0.0154], ["N", 0.8326, 0.9966, 0.0149], ["N", 0.6709, 0.1621, 0.0109], ["N", 0.8281, 0.4971, 0.0131], ["N", 0.9991, 0.8416, 0.0138], ["N", 0.0024, 0.3359, 0.0114], ["Ga", 0.167, 0.6678, 0.0539], ["Ga", 0.3338, 0.0004, 0.0535], ["Ga", 0.166, 0.1667, 0.0542], ["Ga", 0.3346, 0.5005, 0.0536], ["Ga", 0.4997, 0.8333, 0.0533], ["Ga", 0.4984, 0.333, 0.053], ["Ga", 0.6659, 0.6663, 0.0546], ["Ga", 0.8338, 0.9995, 0.0542], ["Ga", 0.6674, 0.1654, 0.0525], ["Ga", 0.8319, 0.4988, 0.0537], ["Ga", 0.0002, 0.8361, 0.0539], ["Ga", 0.0005, 0.333, 0.053], ["N", 0.0, 0.5, 0.067], ["N", 0.1667, 0.8333, 0.067], ["N", 0.0, 0.0, 0.067], ["N", 0.1667, 0.3333, 0.067], ["N", 0.3333, 0.6667, 0.067], ["N", 0.3333, 0.1667, 0.067], ["N", 0.5, 0.5, 0.067], ["N", 0.6667, 0.8333, 0.067], ["N", 0.5, 0.0, 0.067], ["N", 0.6667, 0.3333, 0.067], ["N", 0.8333, 0.6667, 0.067], ["N", 0.8333, 0.1667, 0.067], ["Ga", 0.0, 0.5, 0.1075], ["Ga", 0.1667, 0.8333, 0.1075], ["Ga", 0.0, 0.0, 0.1075], ["Ga", 0.1667, 0.3333, 0.1075], ["Ga", 0.3333, 0.6667, 0.1075], ["Ga", 0.3333, 0.1667, 0.1075], ["Ga", 0.5, 0.5, 0.1075], ["Ga", 0.6667, 0.8333, 0.1075], ["Ga", 0.5, 0.0, 0.1075], ["Ga", 0.6667, 0.3333, 0.1075], ["Ga", 0.8333, 0.6667, 0.1075], ["Ga", 0.8333, 0.1667, 0.1075], ["N", 0.1667, 0.6667, 0.1207], ["N", 0.3333, 1.0, 0.1207], ["N", 0.1667, 0.1667, 0.1207], ["N", 0.3333, 0.5, 0.1207], ["N", 0.5, 0.8333, 0.1207], ["N", 0.5, 0.3333, 0.1207], ["N", 0.6667, 0.6667, 0.1207], ["N", 0.8333, 1.0, 0.1207], ["N", 0.6667, 0.1667, 0.1207], ["N", 0.8333, 0.5, 0.1207], ["N", 0.0, 0.8333, 0.1207], ["N", 1.0, 0.3333, 0.1207], ["Ga", 0.1667, 0.6667, 0.1612], ["Ga", 0.3333, 1.0, 0.1612], ["Ga", 0.1667, 0.1667, 0.1612], ["Ga", 0.3333, 0.5, 0.1612], ["Ga", 0.5, 0.8333, 0.1612], ["Ga", 0.5, 0.3333, 0.1612], ["Ga", 0.6667, 0.6667, 0.1612], ["Ga", 0.8333, 1.0, 0.1612], ["Ga", 0.6667, 0.1667, 0.1612], ["Ga", 0.8333, 0.5, 0.1612], ["Ga", 0.0, 0.8333, 0.1612], ["Ga", 1.0, 0.3333, 0.1612], ["N", 0.0, 0.5, 0.1744], ["N", 0.1667, 0.8333, 0.1744], ["N", 0.0, 0.0, 0.1744], ["N", 0.1667, 0.3333, 0.1744], ["N", 0.3333, 0.6667, 0.1744], ["N", 0.3333, 0.1667, 0.1744], ["N", 0.5, 0.5, 0.1744], ["N", 0.6667, 0.8333, 0.1744], ["N", 0.5, 0.0, 0.1744], ["N", 0.6667, 0.3333, 0.1744], ["N", 0.8333, 0.6667, 0.1744], ["N", 0.8333, 0.1667, 0.1744], ["Ga", 0.0, 0.5, 0.2149], ["Ga", 0.1667, 0.8333, 0.2149], ["Ga", 0.0, 0.0, 0.2149], ["Ga", 0.1667, 0.3333, 0.2149], ["Ga", 0.3333, 0.6667, 0.2149], ["Ga", 0.3333, 0.1667, 0.2149], ["Ga", 0.5, 0.5, 0.2149], ["Ga", 0.6667, 0.8333, 0.2149], ["Ga", 0.5, 0.0, 0.2149], ["Ga", 0.6667, 0.3333, 0.2149], ["Ga", 0.8333, 0.6667, 0.2149], ["Ga", 0.8333, 0.1667, 0.2149], ["N", 0.1667, 0.6667, 0.2282], ["N", 0.3333, 1.0, 0.2282], ["N", 0.1667, 0.1667, 0.2282], ["N", 0.3333, 0.5, 0.2282], ["N", 0.5, 0.8333, 0.2282], ["N", 0.5, 0.3333, 0.2282], ["N", 0.6667, 0.6667, 0.2282], ["N", 0.8333, 1.0, 0.2282], ["N", 0.6667, 0.1667, 0.2282], ["N", 0.8333, 0.5, 0.2282], ["N", 0.0, 0.8333, 0.2282], ["N", 1.0, 0.3333, 0.2282], ["H", 0.3333, 1.0, 0.2493], ["H", 0.1667, 0.1667, 0.2493], ["H", 0.3333, 0.5, 0.2493], ["H", 0.5, 0.8333, 0.2493], ["H", 0.6667, 0.6667, 0.2493], ["H", 0.6667, 0.1667, 0.2493], ["H", 0.8333, 0.5, 0.2493], ["H", 0.0, 0.8333, 0.2493], ["H", 1.0, 0.3333, 0.2493], ["O", 0.2904, 0.4373, 0.9201], ["O", 0.2121, 0.9654, 0.7593], ["Si", 0.6341, 0.5256, 0.871], ["O", 0.0362, 0.8515, 0.6488], ["O", 0.321, 0.529, 0.7047], ["O", 0.1826, 0.2933, 0.6943], ["B", 0.9002, 0.7172, 0.7238], ["B", 0.3505, 0.9246, 0.6316], ["B", 0.7169, 0.6294, 0.8225], ["O", 0.2363, 0.3407, 0.9647], ["O", 0.8619, 0.0146, 0.8068], ["O", 0.3516, 0.9262, 0.66], ["O", 0.8532, 0.3306, 0.6589], ["B", 0.4241, 0.8825, 0.8], ["O", 0.4457, 0.6929, 0.9049], ["O", 0.5571, 0.1473, 0.9237], ["O", 0.2851, 0.6191, 0.6189], ["B", 0.5524, 0.9484, 0.8481], ["O", 0.5186, 0.9288, 0.8209], ["B", 0.344, 0.032, 0.7716], ["O", 0.4512, 0.4101, 0.7677], ["O", 0.9157, 0.208, 0.8429], ["B", 0.3326, 0.4208, 0.7644], ["O", 0.9908, 0.038, 0.6701], ["O", 0.2784, 0.9895, 0.9307], ["B", 0.2247, 0.428, 0.6879], ["O", 0.0294, 0.8302, 0.736], ["O", 0.2208, 0.5443, 0.9566], ["Si", 0.8943, 0.2911, 0.9169], ["O", 0.295, 0.5084, 0.8667], ["Si", 0.2335, 0.2411, 0.7214], ["O", 0.34, 0.3948, 0.8301], ["O", 0.7722, 0.7045, 0.732], ["O", 0.9531, 0.1017, 0.9679], ["O", 0.1189, 0.0564, 0.8839], ["O", 0.1091, 0.7113, 0.8247], ["B", 0.8869, 0.3271, 0.6325], ["O", 0.7359, 0.8764, 0.7634], ["B", 0.3584, 0.2191, 0.6395], ["O", 0.0967, 0.8212, 0.961], ["Si", 0.6073, 0.7091, 0.6461], ["O", 0.0384, 0.4372, 0.9233], ["B", 0.126, 0.8265, 0.8376], ["O", 0.1062, 0.7309, 0.6802], ["B", 0.7964, 0.3775, 0.6783], ["O", 0.4729, 0.2951, 0.6558], ["Si", 0.809, 0.4332, 0.7328], ["O", 0.5943, 0.7665, 0.6164], ["O", 0.441, 0.1631, 0.7636], ["Si", 0.1663, 0.0148, 0.8552], ["B", 0.4566, 0.8088, 0.8923], ["O", 0.8259, 0.213, 0.6169], ["O", 0.7578, 0.8148, 0.6589], ["O", 0.9383, 0.2723, 0.789], ["O", 0.5568, 0.5484, 0.9628], ["O", 0.1742, 0.4648, 0.6651], ["B", 0.0055, 0.9671, 0.8997], ["O", 0.3982, 0.284, 0.7199], ["O", 0.8372, 0.2894, 0.8866], ["B", 0.3264, 0.5046, 0.8393], ["B", 0.0546, 0.6499, 0.7993], ["O", 0.4222, 0.8907, 0.9075], ["B", 0.0856, 0.5119, 0.9471], ["O", 0.4477, 0.948, 0.9621], ["O", 0.5987, 0.2828, 0.9639], ["O", 0.385, 0.7616, 0.7855], ["B", 0.1923, 0.9652, 0.9519], ["O", 0.2342, 0.9102, 0.8563], ["O", 0.7235, 0.7113, 0.9199], ["Si", 0.7117, 0.8103, 0.7331], ["B", 0.8371, 0.7157, 0.9035], ["O", 0.9508, 0.7171, 0.9216], ["B", 0.9616, 0.7365, 0.948], ["B", 0.1653, 0.9647, 0.7287], ["Si", 0.0755, 0.0152, 0.6451], ["O", 0.6405, 0.625, 0.8452], ["O", 0.1203, 0.2204, 0.8142], ["O", 0.683, 0.4006, 0.6169], ["B", 0.7151, 0.414, 0.8366], ["O", 0.599, 0.5588, 0.6405], ["O", 0.2548, 0.9515, 0.7095], ["Si", 0.4331, 0.6917, 0.6993], ["O", 0.8409, 0.6965, 0.9649], ["B", 0.9617, 0.0909, 0.9391], ["Si", 0.6215, 0.4247, 0.6456], ["Si", 0.1697, 0.4745, 0.6322], ["Si", 0.8373, 0.8812, 0.7888], ["O", 0.3542, 0.7801, 0.7014], ["B", 0.0243, 0.7842, 0.673], ["O", 0.0093, 0.4563, 0.6217], ["O", 0.3716, 0.9662, 0.792], ["O", 0.0445, 0.721, 0.7777], ["O", 0.7518, 0.7312, 0.8036], ["Si", 0.6872, 0.6917, 0.9513], ["O", 0.0455, 0.8915, 0.835], ["O", 0.7868, 0.2779, 0.9416], ["O", 0.8034, 0.346, 0.705], ["O", 0.2395, 0.1149, 0.6509], ["O", 0.4766, 0.0052, 0.6186], ["O", 0.0045, 0.5413, 0.9634], ["Si", 0.3845, 0.5334, 0.8946], ["O", 0.756, 0.5276, 0.8191], ["O", 0.652, 0.3879, 0.7424], ["B", 0.9491, 0.3968, 0.7812], ["O", 0.2272, 0.8489, 0.6173], ["O", 0.9079, 0.8471, 0.8888], ["Si", 0.9587, 0.18, 0.8124], ["O", 0.4931, 0.6986, 0.6682], ["O", 0.2664, 0.1599, 0.8396], ["O", 0.3251, 0.5296, 0.7755], ["O", 0.0163, 0.0272, 0.6161], ["O", 0.4946, 0.8357, 0.8655], ["O", 0.0023, 0.0025, 0.928], ["O", 0.8998, 0.5926, 0.723], ["O", 0.1667, 0.3416, 0.618], ["O", 0.782, 0.5959, 0.8864], ["Si", 0.8659, 0.8983, 0.6831], ["O", 0.6497, 0.0761, 0.8582], ["Si", 0.4881, 0.3112, 0.7482], ["B", 0.6474, 0.2392, 0.9427], ["O", 0.5508, 0.7384, 0.723], ["O", 0.1981, 0.0577, 0.9709], ["B", 0.0552, 0.8432, 0.7669], ["O", 0.7329, 0.4527, 0.6701], ["O", 0.0249, 0.5133, 0.7972], ["O", 0.9863, 0.9062, 0.779], ["O", 0.6881, 0.8256, 0.9647], ["O", 0.1382, 0.0744, 0.7233], ["O", 0.344, 0.6101, 0.8225], ["B", 0.2552, 0.44, 0.9464], ["B", 0.3547, 0.6313, 0.7945], ["O", 0.2222, 0.3226, 0.7489], ["O", 0.9261, 0.7857, 0.6916], ["O", 0.8021, 0.9296, 0.7098], ["O", 0.6181, 0.384, 0.857], ["B", 0.2403, 0.2576, 0.8282], ["O", 0.8832, 0.3966, 0.7573], ["O", 0.7748, 0.3324, 0.8346], ["Si", 0.2696, 0.8491, 0.6879], ["Si", 0.7903, 0.2255, 0.8554], ["Si", 0.4289, 0.9931, 0.931], ["O", 0.5016, 0.4899, 0.8901], ["O", 0.9273, 0.1651, 0.9215], ["O", 0.3689, 0.2516, 0.6122]]}, "definitions": "The barrier for holes is the channel's valence edge less the insulator's, and that for electrons is the insulator's conduction edge less the channel's. By our own rule, the glass's valence edge passes over one filled level for every 20 anions, which in oxides usually puts it 0.2 to 0.7 eV under the highest, and with nitrogen can put it further. Its conduction edge passes over up to as many empty levels that are spread over fewer than ten atoms.", "run_times": ["r²SCAN and HSE06 on the channel's crystal (4 atoms): 11 s on 16 vCPUs (Intel Xeon).", "melt, quench and vibrations of the glass with PET-MAD, 6 runs (127 atoms): 986 to 2,256 s each on 4 vCPUs (AMD EPYC, Intel Xeon).", "r²SCAN relaxation of the glass in the DFT code, 6 runs (127 atoms): 187 to 671 s each on 16 vCPUs (AMD EPYC).", "levels of the glass in the DFT code, once with HSE06 and twice with dielectric-dependent PBE0, 6 runs (127 atoms): 265 to 367 s each on 16 vCPUs (AMD EPYC, Intel Xeon).", "melt and quench of the insulator on the channel with PET-MAD, 10 runs (312 atoms): 804 to 2,173 s each on 16 vCPUs (AMD EPYC, Intel Xeon).", "r²SCAN relaxation of the stack in the DFT code, 10 runs (402 atoms): 399 to 2,012 s each on 16 vCPUs (AMD EPYC, Intel Xeon)."]}